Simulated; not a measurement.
{"formula": "CaMnGe2O6", "space_group": "C2/c", "property": "effective masses", "method": {"name": "r²SCAN+U without spin–orbit coupling or phonons, as the bare bands' conductivity masses, averaged over each edge's carriers at 300 K", "program": "The DFT code and BoltzTraP2 26.3.1"}, "notes": ["A carrier's mass is the harmonic mean over directions.", "The distance to the next band is the least at one k-point, among the states within 0.1 eV of the edge.", "The moments are held in their order, which a real crystal may have lost at 300 K. Another order, even of nearly the same energy, can halve or double a heavy mass.", "Values are capped at 50 mₑ. A heavier mass is only rough, and the interpolation's noise can make it far too light.", "These masses can depend strongly on the U, and with the same U two codes differed by a quarter in one of our tests. Real carriers in such a crystal may hop as small polarons, which are left out.", "Coordinates of k are in the reciprocal axes of the conventional cell.", "The remaining notes are on the crystal's structure and ground state.", "In our tests on oxides of divalent Mn or Ni, the gap in r²SCAN with a U was mostly too narrow, by up to 1.8 eV.", "r²SCAN+U can choose the wrong magnetic order, or give one to a crystal that really has none."], "caution": "Some of these results are doubtful; see the notes after them.", "values": {"electron_mass_mₑ": 0.4, "electron_masses_by_direction_mₑ": {"at 2° from c": 0.38, "at 2° from the normal to the bc plane": 0.4, "along b": 0.43}, "electron_density_of_states_mass_mₑ": 0.4, "effective_density_of_conduction_states_at_300_K_per_cm3": 6.3e+18, "conduction_bottom_at": "Γ", "distance_to_the_next_conduction_band_of_its_spin_eV": 1.83, "hole_mass_mₑ": 3.8, "hole_masses_by_direction_mₑ": {"along a": 2.5, "along b": 2.7, "normal to the ab plane": "over 50"}, "hole_density_of_states_mass_mₑ": 5.9, "effective_density_of_valence_states_at_300_K_per_cm3": 3.6e+20, "valence_top_at": "zone-boundary point k = (1, 0, 0)", "distance_to_the_next_valence_band_of_its_spin_eV": 0.06}, "structure": {"cell": {"a": 10.289, "b": 9.114, "c": 5.471, "beta": 104.27}, "sites": [["Ca", "4e", 0, 0.1942, 0.25], ["Mn", "4e", 0, 0.5919, 0.25], ["Ge", "8f", 0.2139, 0.0976, 0.7666], ["O", "8f", 0.1131, 0.4038, 0.1426], ["O", "8f", 0.134, 0.2566, 0.6477], ["O", "8f", 0.1432, 0.0323, 0.0166]], "relaxed_in": "r²SCAN+U (U = 1.7 eV on Mn)", "starting_structure": "a calculated one from the Materials Project"}, "ground_state": {"method": "r²SCAN+U", "program": "dft", "energy_above_hull_meV_per_atom": 0, "magnetic_order": "antiferromagnetic"}, "notes_on_the_results": {"notes": ["Holes, whose edge lies at the zone-boundary point k = (1, 0, 0): 2.48 mₑ along a, 2.68 along b and 110 normal to the ab plane, with a harmonic mean of 3.82. Their density-of-states mass, with all bands and valleys, is 5.90 mₑ. At the edge's own wavevector, the next band of its spin lies 0.13 eV lower. Among the states within 0.1 eV of the edge, that vertical distance falls to about 0.06 eV."], "on_the_method": {"known_error": "We have no test on magnets or on bands as narrow as its holes', whose masses depend strongly on the functional and the U, and whose real carriers often hop as small polarons."}}, "run_times": {"this_property": ["r²SCAN+U single point with band energies, 7 runs (20 atoms, 144 k-points, spin-polarised): from 52 s (bands at 1 k-point) to 4.7 min (bands at 320 k-points) on 16 vCPUs, summing to 18 min.", "BoltzTraP2, band interpolation and Boltzmann transport (20 atoms, 6 bands, 477 irreducible k-points): 42 s on 4 vCPUs (AMD EPYC).", "Together these used 4.7 vCPU-hours."]}}